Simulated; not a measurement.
{"material": "Ru5Si3", "space_group": "Pbam (55)", "method": "Plane-wave PAW DFT in our DFT code, on a perfect, fully ordered crystal, which may really be disordered, or stable only at another pressure or temperature. The main method, r²SCAN, relaxed it at 0 K within its space group, and searched its primitive cell for a lower electronic or magnetic state. Its Fermi surface is in r²SCAN, PBEsol, LAK (the meta-GGA of Lebeda, Aschebrock and Kümmel), HSE06 and r²SCAN with spin–orbit coupling, all from that structure and any moments, with no further search. Spin–orbit coupling is left out unless it's named. The interpolated bands were cut into sheets at a row of energies, for a thermal mean at 295 K, and Chambers's formula was summed over the electrons' semiclassical orbits on them, without magnetic breakdown. Except in any section on phonons, the scattering isn't calculated. Every state is assumed to have either the same mean free path λ or the same relaxation time, whose size then cancels from the weak-field Hall coefficient. In r²SCAN, PBEsol, LAK and r²SCAN with spin–orbit coupling the sheets are the program's coarser ones, since the run with the usual ones failed. The Hall tensors for assumed scattering in r²SCAN, PBEsol, LAK and r²SCAN with spin–orbit coupling, at 295 K, and any bands' parts of them, come instead from further runs, in which our own code summed the weak-field limit of Chambers's formula over the sheets' triangles, with no orbits. Those sheets were cut at the usual accuracy.", "definitions": "The Hall tensor R is that of E = (R B) × J, and is negative for electrons. Its mean is a third of its trace. The Hall density is 1/|eR|, from that mean, and counts the carriers only for a single round pocket. ρλ is the resistivity times an equal path, and its mean is that of the mean conductivity. The Hall mobility is the size of the mean R over the mean resistivity, so in an anisotropic metal it mixes directions. It's left out where the anisotropy is extreme, or puts it above the mobility for every choice of axes. The ballistic conductance is per area of the named plane. x lies along a, y in the plane of a and b, and z at right angles to both.", "tests": "Our tests, as shares of a Hall tensor's largest component (or of 0.5e-10 m³/C, if that is more), for assumed scattering: in the main method, finer meshes and sheets moved about 4,000 metals' tensors at 0 K by a median 0.3%, about one in 100 by over 10%, and the worst by 56%. Our own sum over the triangles stands in for the orbits where the usual sheets failed, where ρλ differs over tenfold between directions, or where the tensors at 0 and 295 K lie very far apart. In PBEsol, VASP with BoltzTraP2 repeated 131 cells of up to 8 atoms within a median 2.5% for equal paths and 5% for equal times, though a tenth were over about 20% off, and the worst 73%. The finer settings moved the mean transverse magnetoresistance at 100 T nm by a median 0.3% of itself and up to 20%, where it's over 0.001%. HSE06's k-mesh is twice as coarse as the others', and neither it nor the phonons' meshes were tested.", "lab_check": "Our Hall coefficients missed their lab check, which was fixed beforehand for equal paths. In 15 nonmagnetic compounds at room temperature, two of them silicides and none an aluminide, the main method's differed from the measured ones by a median 59%, with one sign wrong, and 5 of 14 elements' signs were wrong too. For equal times the compounds' differed by 57%, with no sign wrong. With the phonons' own scattering they differed by 39%, with no sign wrong, in the 14 that gave a value. Most of the measurements are of films or were read off figures, and three doubtful ones were left out. Other studies of three of our worst misses, which we looked for only afterwards, differ from those used by up to tenfold and lie nearer to ours, so these figures may overstate our errors up to twofold.", "series": ["The Ru–Si system: Hall coefficients"], "doubts": ["Some of these results are doubtful; see the notes after them."], "with_the_phonons'_scattering": "Its phonons weren't calculated, so its stability is unchecked too.", "Hall_coefficient_at_295_K_for_assumed_scattering_1e-10_m3_C": {"r²SCAN": {"equal_mean_free_paths": {"field along a": 0.511, "field along b": 1.07, "field along c": -0.981, "mean": 0.2}, "equal_relaxation_times": {"field along a": -0.519, "field along b": 0.77, "field along c": -1.73, "mean": -0.493}}, "PBEsol": {"equal_mean_free_paths": {"field along a": 0.569, "field along b": 1.8, "field along c": -0.929, "mean": 0.479}, "equal_relaxation_times": {"field along a": -0.614, "field along b": 1.19, "field along c": -0.819, "mean": -0.08}}, "LAK": {"equal_mean_free_paths": {"field along a": 0.33, "field along b": 0.229, "field along c": -2.1, "mean": -0.513}, "equal_relaxation_times": {"field along a": -0.503, "field along b": 0.618, "field along c": -3.01, "mean": -0.966}}, "HSE06": {"equal_mean_free_paths": {"field along a": 1.28, "field along b": -0.109, "field along c": -3.58, "mean": -0.803}, "equal_relaxation_times": {"field along a": 0.859, "field along b": 0.882, "field along c": -4.73, "mean": -0.997}}, "r²SCAN with spin–orbit coupling": {"equal_mean_free_paths": {"field along a": -0.202, "field along b": 1.13, "field along c": 0.739, "mean": 0.554}, "equal_relaxation_times": {"field along a": -0.936, "field along b": 0.97, "field along c": -0.216, "mean": -0.061}}}, "its_mean_for_equal_paths": {"sign": "The methods disagree on its sign.", "range_across_methods_1e-10_m3_C": 1.36, "as_percent_of_their_mean_size": 270.0, "equal_times_give_the_opposite_sign_in": ["r²SCAN", "PBEsol", "r²SCAN with spin–orbit coupling"]}, "from_that_mean": {"LAK": {"sign": "as of electrons", "Hall_density_1e22_per_cm3": 12.2, "Hall_density_per_atom": 1.56, "Hall_mobility_for_each_nm_of_path_cm2_V_s": 0.319}, "HSE06": {"sign": "as of electrons", "Hall_density_1e22_per_cm3": 7.78, "Hall_density_per_atom": 1.0, "Hall_mobility_for_each_nm_of_path_cm2_V_s": 0.445}}, "by_band_in_r²SCAN_for_equal_paths": {"about": "The bands near the Fermi level, upwards in energy, but for those with next to no part. Two that a screw axis sticks together on a face of the zone count as one.", "bands": [{"percent_of_the_conductivity": 1.3, "part_of_the_mean_Hall_coefficient_1e-10_m3_C": 0.295}, {"percent_of_the_conductivity": 53.2, "part_of_the_mean_Hall_coefficient_1e-10_m3_C": 1.37}, {"percent_of_the_conductivity": 35.6, "part_of_the_mean_Hall_coefficient_1e-10_m3_C": -0.216}, {"percent_of_the_conductivity": 9.9, "part_of_the_mean_Hall_coefficient_1e-10_m3_C": -1.25}]}, "magnetoresistance": {"about": "The rise of the resistivity in a field, in % and to no finer than 0.001, for equal paths. It depends only on the field times the path. A mean is over fields and currents along x, y and z. These values have no lab check.", "transverse_mean": {"r²SCAN": {"100 T nm": 2.2, "1000 T nm": 43.0}, "PBEsol": {"100 T nm": 2.5, "1000 T nm": 47.0}, "LAK": {"100 T nm": 2.1, "1000 T nm": 40.0}, "HSE06": {"100 T nm": 1.5, "1000 T nm": 36.0}, "r²SCAN with spin–orbit coupling": {"100 T nm": 2.3, "1000 T nm": 62.0}}, "longitudinal_mean": {"r²SCAN": {"100 T nm": 0.92, "1000 T nm": 17.0}, "PBEsol": {"100 T nm": 1.1, "1000 T nm": 20.0}, "LAK": {"100 T nm": 0.75, "1000 T nm": 15.0}, "HSE06": {"100 T nm": 0.54, "1000 T nm": 15.0}, "r²SCAN with spin–orbit coupling": {"100 T nm": 0.7, "1000 T nm": 12.0}}, "in_r²SCAN_at_100_T_nm": {"field along x": {"current along x": 1.2, "current along y": 2.7, "current along z": 0.62}, "field along y": {"current along x": 4.2, "current along y": 1.2, "current along z": 0.89}, "field along z": {"current along x": 2.6, "current along y": 2.1, "current along z": 0.3}}}, "Fermi_surface": {"r²SCAN": {"rho_lambda_1e-16_ohm_m2": {"along a": 19.6, "along b": 23.5, "along c": 10.1, "mean": 15.6}, "mean_speed_1e5_m_s": 2.98, "ballistic_conductance_1e15_S_m2": {"(001)": 0.617, "(100)": 0.408, "(010)": 0.375, "(110)": 0.397, "(101)": 0.57, "(011)": 0.594, "(111)": 0.551}}, "PBEsol": {"rho_lambda_1e-16_ohm_m2": {"along a": 19.0, "along b": 22.2, "along c": 9.81, "mean": 15.0}, "mean_speed_1e5_m_s": 2.65, "ballistic_conductance_1e15_S_m2": {"(001)": 0.642, "(100)": 0.426, "(010)": 0.395, "(110)": 0.416, "(101)": 0.588, "(011)": 0.618, "(111)": 0.57}}, "LAK": {"rho_lambda_1e-16_ohm_m2": {"along a": 20.3, "along b": 25.4, "along c": 10.2, "mean": 16.1}, "mean_speed_1e5_m_s": 3.1, "ballistic_conductance_1e15_S_m2": {"(001)": 0.604, "(100)": 0.39, "(010)": 0.354, "(110)": 0.379, "(101)": 0.559, "(011)": 0.582, "(111)": 0.54}}, "HSE06": {"rho_lambda_1e-16_ohm_m2": {"along a": 22.6, "along b": 32.6, "along c": 10.9, "mean": 18.0}, "mean_speed_1e5_m_s": 4.25, "ballistic_conductance_1e15_S_m2": {"(001)": 0.56, "(100)": 0.352, "(010)": 0.292, "(110)": 0.333, "(101)": 0.508, "(011)": 0.534, "(111)": 0.489}}, "r²SCAN with spin–orbit coupling": {"rho_lambda_1e-16_ohm_m2": {"along a": 24.6, "along b": 26.8, "along c": 10.0, "mean": 16.9}, "mean_speed_1e5_m_s": 2.86, "ballistic_conductance_1e15_S_m2": {"(001)": 0.607, "(100)": 0.345, "(010)": 0.333, "(110)": 0.339, "(101)": 0.539, "(011)": 0.581, "(111)": 0.521}}}, "at_0_K": {"Hall_coefficient_1e-10_m3_C": {"r²SCAN": {"equal_mean_free_paths": {"field along a": 0.6, "field along b": -0.518, "field along c": 0.162, "mean": 0.081}, "equal_relaxation_times": {"field along a": -0.407, "field along b": 0.506, "field along c": -1.49, "mean": -0.465}}}, "largest_change_of_a_component_with_finer_meshes_and_sheets_in_r²SCAN": {"equal_mean_free_paths": {"1e-10_m3_C": 0.006, "percent_of_the_largest_component": 1.0}, "equal_relaxation_times": {"1e-10_m3_C": 0.013, "percent_of_the_largest_component": 0.9}}}, "copper_calculated_likewise": {"Hall_coefficient_at_295_K_1e-10_m3_C": {"with_the_phonons'_scattering": {"r²SCAN": -0.399, "PBEsol": -0.389, "RPBE": -0.477}, "equal_mean_free_paths": {"r²SCAN": -0.357, "PBEsol": -0.358, "LAK": -0.35, "HSE06": -0.375}, "equal_relaxation_times": {"r²SCAN": -0.452, "PBEsol": -0.453, "LAK": -0.444, "HSE06": -0.472}}, "transverse_magnetoresistance_at_100_T_nm_percent": {"r²SCAN": 0.027, "PBEsol": 0.027, "LAK": 0.027, "HSE06": 0.028}}, "structure_in_r²SCAN": {"conventional_cell": {"lengths_A": [5.2332, 9.7849, 4.0197], "angles_deg": [90.0, 90.0, 90.0]}, "primitive_vectors_A": [[5.2332, 0.0, 0.0], [0.0, 9.7849, 0.0], [0.0, 0.0, 4.0197]], "fractional_sites": [["Ru", 0.0, 0.0, 0.0], ["Ru", 0.5, 0.5, 0.0], ["Ru", 0.1577, 0.2732, 0.0], ["Ru", 0.8423, 0.7268, 0.0], ["Ru", 0.3423, 0.7732, 0.0], ["Ru", 0.6577, 0.2268, 0.0], ["Ru", 0.1655, 0.6094, 0.5], ["Ru", 0.8345, 0.3906, 0.5], ["Ru", 0.3345, 0.1094, 0.5], ["Ru", 0.6655, 0.8906, 0.5], ["Si", 0.0, 0.5, 0.0], ["Si", 0.5, 0.0, 0.0], ["Si", 0.1302, 0.8636, 0.5], ["Si", 0.8698, 0.1364, 0.5], ["Si", 0.3698, 0.3636, 0.5], ["Si", 0.6302, 0.6364, 0.5]]}, "notes_on_the_results": {"doubts": ["In HSE06 the program warned of a possible lower state, with a gap or unpaired spins, though true metals can get that warning too. None was searched for.", "The mean Hall coefficient's sign depends on the scattering: r²SCAN's for equal paths is the opposite of that for equal times, and so may be wrong.", "In r²SCAN its bands' parts of the mean Hall coefficient for equal paths nearly cancel, so unequal scattering could change even its sign.", "In r²SCAN its ρλ differs 2.3-fold between directions, so a polycrystal's Hall coefficient can lie far from this mean.", "In r²SCAN, LAK and r²SCAN with spin–orbit coupling the Hall tensor's terms change sharply with energy, which our row of energies may not resolve, so at 295 K it may be 10% off or more."]}, "run_times": ["r²SCAN relaxation of the crystal, with a search for lower electronic states, in our DFT code (16 atoms): 333 s on 32 vCPUs (AMD EPYC 9755).", "r²SCAN Fermi sheets at 295 K, with their orbits in a magnetic field, in our DFT code, in which at least one calculation stopped for want of memory: 135 s on 16 vCPUs (AMD EPYC).", "r²SCAN Fermi sheets at 295 K, with their orbits in a magnetic field, in our DFT code (16 atoms): 71 s on 16 vCPUs (AMD EPYC).", "r²SCAN Fermi sheets at 0 K, with their orbits in a magnetic field, in our DFT code, 2 runs (16 atoms): 83 to 158 s each on 16 vCPUs (AMD EPYC, AMD EPYC 9755).", "PBEsol Fermi sheets at 295 K, with their orbits in a magnetic field, in our DFT code, in which at least one calculation stopped for want of memory: 295 s on 16 vCPUs (Intel Xeon).", "PBEsol Fermi sheets at 295 K, with their orbits in a magnetic field, in our DFT code (16 atoms): 99 s on 16 vCPUs (AMD EPYC 9755).", "LAK Fermi sheets at 295 K, with their orbits in a magnetic field, in our DFT code, in which at least one calculation stopped for want of memory: 306 s on 16 vCPUs (AMD EPYC 9755).", "LAK Fermi sheets at 295 K, with their orbits in a magnetic field, in our DFT code (16 atoms): 57 s on 16 vCPUs (AMD EPYC).", "HSE06 Fermi sheets at 295 K, with their orbits in a magnetic field, in our DFT code (16 atoms): 362 s on 16 vCPUs (Intel Xeon).", "r²SCAN with spin–orbit coupling Fermi sheets at 295 K, with their orbits in a magnetic field, in our DFT code, in which at least one calculation stopped for want of memory: 584 s on 16 vCPUs (AMD EPYC 9755).", "r²SCAN with spin–orbit coupling Fermi sheets at 295 K, with their orbits in a magnetic field, in our DFT code (16 atoms): 111 s on 16 vCPUs (AMD EPYC).", "r²SCAN Fermi sheets at 295 K, for the sum over their triangles, in our DFT code (16 atoms): 484 s on 16 vCPUs (Intel Xeon).", "PBEsol Fermi sheets at 295 K, for the sum over their triangles, in our DFT code (16 atoms): 258 s on 16 vCPUs (AMD EPYC).", "LAK Fermi sheets at 295 K, for the sum over their triangles, in our DFT code (16 atoms): 630 s on 16 vCPUs (AMD EPYC).", "r²SCAN with spin–orbit coupling Fermi sheets at 295 K, for the sum over their triangles, in our DFT code (16 atoms): 1,101 s on 16 vCPUs (AMD EPYC)."]}